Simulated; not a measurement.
{"formula": "BaSr2RhO6", "space_group": "P2_1/c", "property": "Bader charges", "method": {"name": "r²SCAN, with Bader's analysis of the density", "program": "our DFT code", "known_error": "In our tests on over 100 crystals, our DFT code's and VASP's mean charges of an element differed by 0.01 e in the median, and by about 0.3 e at most, in perchlorates, where our DFT code's match a calculation with all the electrons."}, "notes": ["A Bader charge is not an oxidation state: in a salt it's usually smaller, and in an alloy it also counts how the atoms share the space.", "Our own script averages the atoms' charges, and gives any maximum of the density on a bond between two like atoms of a non-metal or metalloid to those atoms.", "The remaining notes are on the crystal's structure and ground state.", "r²SCAN can choose the wrong magnetic order, or give one to a crystal that really has none."], "caution": "The crystal's structure or ground state is in some doubt; see the notes after the results.", "values": {"mean_charges_e": {"Ba": 1.55, "Sr": 1.62, "Rh": 2.02, "O": -1.14}, "mean_basin_volumes_Å3": {"Ba": 23.2, "Sr": 17.1, "Rh": 9.7, "O": 14.7}}, "structure": {"cell": {"a": 5.813, "b": 6.309, "c": 10.204, "beta": 123.99}, "sites": [["Ba", "2a", 0, 0, 0], ["Sr", "4e", 0.2199, 0.0489, 0.7343], ["Rh", "2d", 0.5, 0, 0.5], ["O", "4e", 0.1902, 0.1603, 0.4662], ["O", "4e", 0.2598, 0.7493, 0.9113], ["O", "4e", 0.4069, 0.0808, 0.2926]], "relaxed_in": "r²SCAN", "starting_structure": "a calculated one from the Alexandria database"}, "ground_state": {"method": "r²SCAN", "program": "our DFT code", "energy_above_hull_meV_per_atom": 92, "magnetic_order": "antiferromagnetic"}, "notes_on_the_results": {"notes": ["The remaining notes are on the crystal's structure and ground state.", "Without a U, the gap in r²SCAN of a compound with moments on an open d shell can be several times too narrow.", "The ground state leaves out spin–orbit coupling, which is strong on Rh, and can change or remove the moments, and with them the order and any gap."]}, "run_times": {"this_property": ["Our DFT code, r²SCAN single point with Bader charges (40 atoms, 72 k-points, spin-polarised): 81 s on 16 vCPUs (AMD EPYC)."]}}